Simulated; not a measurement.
{"formula": "BaPd2InSi", "space_group": "P4/nmm", "property": "electric field gradients and quadrupole couplings", "method": {"name": "r²SCAN", "program": "our DFT code", "known_error": "In our tests on 74 crystals, 83 quadrupole couplings of various elements lay typically 10% from the measured ones, and within 25% four times in five, though small ones can be far off."}, "notes": ["The gradients are for atoms at rest. Vzz is the tensor's principal value of largest size. A coupling is the size of eQVzz/h, for the isotope's tabulated quadrupole moment Q (Stone, IAEA, INDC(NDS)-0833, 2021). A site's number counts its element's sites in the structure's order.", "Spin–orbit coupling is left out, which can move the gradients at and beside In. In our tests it moved some heavy elements' by next to nothing, and Bi's in Bi₂Se₃ by over half."], "caution": "Some of these results are doubtful; see the notes after them.", "values": {"sites": {"Ba": {"Vzz_1e21_V_per_m2": 3.35, "asymmetry": 0.0, "isotope": "137Ba", "quadrupole_coupling_size_MHz": 19.1, "highest_NQR_line_MHz": 9.55}, "Pd1": {"Vzz_1e21_V_per_m2": 8.11, "asymmetry": 0.0, "isotope": "105Pd", "quadrupole_coupling_size_MHz": 129, "highest_NQR_line_MHz": 38.8}, "Pd2": {"Vzz_1e21_V_per_m2": -7.17, "asymmetry": 0.0, "isotope": "105Pd", "quadrupole_coupling_size_MHz": 114, "highest_NQR_line_MHz": 34.3}, "In": {"Vzz_1e21_V_per_m2": -4.12, "asymmetry": 0.0, "Vzz_axis": "along c", "isotope": "115In", "quadrupole_coupling_size_MHz": 76.8, "highest_NQR_line_MHz": 12.8}, "Si": {"Vzz_1e21_V_per_m2": -1.24, "asymmetry": 0.0}}}, "structure": {"origin_choice": 2, "cell": {"a": 4.514, "c": 10.767}, "sites": [["Ba", "2c", 0.25, 0.25, 0.2364], ["Pd", "2a", 0.75, 0.25, 0], ["Pd", "2c", 0.25, 0.25, 0.6636], ["In", "2b", 0.75, 0.25, 0.5], ["Si", "2c", 0.25, 0.25, 0.8975]], "relaxed_in": "r²SCAN", "starting_structure": "a guess, made by putting other elements into a known structure and scaling its cell"}, "ground_state": {"method": "r²SCAN", "program": "our DFT code", "energy_above_hull_meV_per_atom": 38, "magnetic_order": "none"}, "notes_on_the_results": {"notes": ["By Löwdin's projections, In's p orbital along the axis of Vzz holds 0.70 electrons, and the two across it 0.64 each on average. These counts move charge from anions to cations, so they compare only between sites with like neighbours, and to about 0.03 electron. In our tests an imbalance of under 0.2 electron followed the gradient poorly.", "The gradient at Pd1 and Pd2 is what is left of large parts that cancel. In our repeats of gradients over 0.3 × 10²¹ V/m² that passed our other checks, our DFT code's and VASP's sizes differed by over a quarter at 3 of 36 sites of Pd and 12 of 55 of Pt.", "At Ba, Pd1, Pd2 and Si, a coarser mesh of k-points may change the gradient by up to a quarter, or by 0.04 × 10²¹ V/m² where it is small."]}, "run_times": {"this_property": ["Our DFT code, r²SCAN single point with electric field gradients (10 atoms, 1,800 k-points): 16 s on 16 vCPUs (AMD EPYC).", "Our DFT code, r²SCAN single point with electric field gradients (10 atoms, 784 k-points): 34 s on 4 vCPUs (AMD EPYC).", "Our DFT code, r²SCAN single point (10 atoms, 384 k-points): 17 s on 4 vCPUs (AMD EPYC).", "Together these used 7.7 vCPU-minutes."]}}